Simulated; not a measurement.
{"formula": "CsCu3MnSe4", "space_group": "P2_1/m", "property": "electric field gradients and quadrupole couplings", "method": {"name": "r²SCAN", "program": "dft", "known_error": "In our tests on 74 crystals, none a known magnet or with a U, 83 quadrupole couplings lay typically 10% from the measured ones, but small ones can be far off, and in four salts with nearly degenerate d orbitals Fe's Mössbauer splittings were mostly 1.6 to 3 times too large."}, "notes": ["The gradients are for atoms at rest. Vzz is the tensor's principal value of largest size. A coupling is the size of eQVzz/h, for the isotope's tabulated quadrupole moment Q (Stone, IAEA, INDC(NDS)-0833, 2021). A site's number counts its element's sites in the structure's order.", "The gradients are those of the magnetic state, whose order, uneven filling of the orbitals or slight distortion can give a site a gradient or an asymmetry that the structure's symmetry forbids. Where it makes a site's atoms differ, the largest is given. An NQR line leaves out the hyperfine field of that order, which would split it.", "The remaining notes are on the crystal's structure and ground state.", "r²SCAN can give a metal moments that are too large, or that the real one lacks, and can choose the wrong order."], "caution": "Some of these results are doubtful; see the notes after them.", "structure": {"cell": {"a": 5.774, "b": 7.648, "c": 10.416, "beta": 106.49}, "sites": [["Cs", "2e", 0.1879, 0.25, 0.382], ["Cu", "2e", 0.1454, 0.25, 0.7963], ["Cu", "4f", 0.2789, 0.0088, 0.9979], ["Mn", "2e", 0.649, 0.25, 0.7901], ["Se", "2e", 0.8049, 0.25, 0.6049], ["Se", "2e", 0.9887, 0.25, 0.0011], ["Se", "4f", 0.4002, 0.5063, 0.7944]], "relaxed_in": "r²SCAN", "starting_structure": "a calculated one from the Open Quantum Materials Database"}, "values": {"sites": {"Cs": {"Vzz_1e21_V_per_m2": 2.5, "asymmetry": 0.26, "isotope": "133Cs", "quadrupole_coupling_size_MHz": 0.208, "highest_NQR_line_MHz": 0.044}, "Cu1": {"Vzz_1e21_V_per_m2": 2.67, "asymmetry": 0.84, "Vzz_axis": "towards a neighbouring Se", "isotope": "63Cu", "quadrupole_coupling_size_MHz": 14.2, "highest_NQR_line_MHz": 7.91}, "Cu2": {"Vzz_1e21_V_per_m2": 1.62, "asymmetry": 0.52, "Vzz_axis": "at 59° to its shortest bond (to Se)", "isotope": "63Cu", "quadrupole_coupling_size_MHz": 8.6, "highest_NQR_line_MHz": 4.49}, "Mn": {"Vzz_1e21_V_per_m2": -2.2, "asymmetry": 0.17, "isotope": "55Mn", "quadrupole_coupling_size_MHz": 17.5, "highest_NQR_line_MHz": 5.23}, "Se1": {"Vzz_1e21_V_per_m2": -10.6, "asymmetry": 0.65}, "Se2": {"Vzz_1e21_V_per_m2": -6.41, "asymmetry": 0.23}, "Se3": {"Vzz_1e21_V_per_m2": -4.75, "asymmetry": 0.52}}}, "ground_state": {"method": "r²SCAN", "program": "dft", "energy_above_hull_meV_per_atom": 28, "magnetic_order": "ferromagnetic"}, "notes_on_the_results": {"notes": ["By Löwdin's projections, Cu1's d orbitals hold 9.72 electrons, and dxy + dx²−y² − (dxz + dyz)/2 − dz² is +0.01, with z along the axis of Vzz; Cu2's d orbitals hold 9.75 electrons, and dxy + dx²−y² − (dxz + dyz)/2 − dz² is −0.01, with z along the axis of Vzz. These counts move charge from anions to cations, so they compare only between sites with like neighbours, and to about 0.03 electron. A positive imbalance makes Vzz more positive, but uneven p orbitals, which aren't counted, often outweigh it.", "At Cs, Mn, Se1, Se2 and Se3, a coarser mesh of k-points may change the gradient by up to a quarter, or by 0.04 × 10²¹ V/m² where it is small.", "Where the asymmetry is near 1, Vzz's sign and axis say little."]}, "run_times": {"this_property": ["r²SCAN single point with electric field gradients, 2 runs (18 atoms, spin-polarised): 3.5 min (216 k-points) and 6.1 min (440 k-points) on 16 vCPUs (Intel Xeon).", "r²SCAN single point (18 atoms, 224 k-points, spin-polarised): 5.0 min on 16 vCPUs (Intel Xeon).", "Together these used 3.9 vCPU-hours."]}}